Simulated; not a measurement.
{"formula": "MgHgSn2As4", "space_group": "I-4", "property": "point defect", "of": {"defect": "Al on Mg's site"}, "method": {"name": "r²SCAN+rVV10 supercell at one k-point, searched from several starting structures in PBEsol, corrected for its size, and set against HSE06's band edges", "program": "VASP 6.6.1, with our DFT code for the band edges and the permittivity, and pydefect 0.10.1 for the correction"}, "notes": ["The remaining notes are on the crystal's structure and ground state.", "The ground state's two gaps alone don't show whether spin–orbit coupling has inverted the bands."], "caution": "Some of these results are doubtful; see the notes after them.", "structure": {"cell": {"a": 6.095, "c": 11.921}, "sites": [["Mg", "2a", 0, 0, 0], ["Hg", "2c", 0, 0.5, 0.25], ["Sn", "2b", 0, 0, 0.5], ["Sn", "2d", 0, 0.5, 0.75], ["As", "8g", 0.2467, 0.2518, 0.8766]], "relaxed_in": "r²SCAN+rVV10", "starting_structure": "a calculated one from the Open Quantum Materials Database"}, "values": {"host_band_gap_eV": 0.46, "stable_charges": [1, 0], "further_charges_may_be_stable": true, "transition_levels": [{"charges": "+1/0", "above_valence_band_eV": 0.45, "below_conduction_band_eV": 0.0, "kind": "shallow donor"}], "formation_energy_with_fermi_level_at_valence_band_top_eV": {"+1": -0.31, "0": 0.14}, "formation_energy_with_fermi_level_in_mid_gap_eV": -0.08, "growth_for_these_energies": {"favours_the_defect": "most", "chemical_potentials_from_elements_at_0_K_eV": {"Al": -1.18, "Mg": -1.39}, "in_equilibrium_with": ["the phases into which the crystal would decompose, in its place", "solid MgSnAs₂ from the Materials Project", "solid SnAs (structure by analogy)", "solid AlAs from the Materials Project"]}}, "ground_state": {"method": "r²SCAN+rVV10", "program": "our DFT code", "energy_above_hull_meV_per_atom": 13, "magnetic_order": "none"}, "notes_on_the_results": {"notes": ["Charges from +1 to −1 were calculated, in a supercell of 48 atoms whose images lie 11.3 Å apart. There, at one mean-value k-point, away from Γ, VASP relaxed ten defect structures with PBEsol, and then, with r²SCAN+rVV10, the best at each charge that the defect held. A relaxation stops, often at its first step in the second functional, once it is predicted to gain under 4 meV more in the first or 8 meV in the second, and that gain is counted. One that runs out of steps may have up to 50 meV left. The size correction (after Kumagai and Oba) uses a static permittivity of 15.8 to 17.1 by axis, from our DFT code's perturbation theory with r²SCAN. That functional gives this crystal a direct gap of only 0.19 eV, so the permittivity is a rough one, from a coarse k-mesh that avoids the points of high symmetry.", "Aligned by the mean electrostatic potential, HSE06's valence-band top lies 0.15 eV below r²SCAN+rVV10's, and its conduction-band bottom 0.15 eV above r²SCAN+rVV10's, whose gap is 0.16 eV with the supercell's settings. These values leave out spin–orbit coupling, which narrows the ground state's gap by 0.09 eV. Unless it is said below, a deep level stays put while those edges move, so its depth changes by that edge's shift.", "The level (+1/0) is shallow: no deeper state of its electron was found by a search that began in PBEsol, and a hydrogen-like model with a calculated band mass of 0.056 free-electron masses binds it by under 0.01 eV.", "At a charge of +1, it has 4 As at 2.50 Å, where Mg had 4 As at 2.60 Å.", "These energies put the crystal 13 meV per atom above its competing phases of other formulas, which is within the functional's error, so it is taken as level with them, which narrows the chemical potentials' range or fixes them.", "At a charge of −1 the extra electrons spread widely from each of the search's usual starting structures that settled in PBEsol, whose conduction band lies too low. So four distorted starting structures were relaxed again at a k-point where that band lies 0.36 eV higher. None gave a settled structure with those electrons localised in the gap. A DX centre isn't ruled out.", "With the Fermi level less than 0.31 eV above the valence-band top its energy is below zero, so it would form until it had pushed the Fermi level back.", "With so narrow a gap in r²SCAN the bands are far from parabolic, so the band mass is rough, and so is a shallow level's depth. Only the nearest neighbours are listed, so longer bonds may be left out.", "The remaining notes are on the crystal's structure and ground state.", "In r²SCAN+rVV10, a gap as narrow as this crystal's is often half the real one, or less."], "on_the_method": {"known_error": "Twenty donors' levels were 0.15 eV from measured ones on average, but the seven deeper than 0.1 eV were 0.4 off and the worst 1.4; formation energies were 0.5 eV off for Schottky and Frenkel pairs, nearly all in halides, and a like calculation of neutral oxygen vacancies was 0.8 eV off."}}, "run_times": {"this_property": ["Our DFT code, r²SCAN single point, 2 runs (8 atoms): 10 s (4×4×4 k-mesh) and 21 s (200 k-points) on 4 vCPUs (Intel Xeon Platinum 8259CL).", "Our DFT code, r²SCAN single point with band energies, 3 runs (8 atoms, 5×5×5 k-mesh): from 15 s (bands at 3 k-points) to 30 s (bands at 97 k-points) on 4 vCPUs (Intel Xeon), summing to 62 s.", "Our DFT code, HSE06 single point (8 atoms, 75 k-points): 71 s on 16 vCPUs (AMD EPYC).", "Our DFT code, HSE06 single point with band energies (8 atoms, 75 k-points, bands at 3 k-points): 2.0 min on 16 vCPUs (AMD EPYC).", "Our DFT code, r²SCAN single point with band energies (8 atoms, 75 k-points, bands at 4 k-points): 12 s on 4 vCPUs (AMD EPYC).", "Our DFT code, r²SCAN DFPT permittivity and Born charges with their ground state (8 atoms, 4×4×4 k-mesh): 3.4 min on 16 vCPUs (AMD EPYC).", "Our DFT code, r²SCAN DFPT Γ-point phonons with their ground state (8 atoms, 4×4×4 k-mesh): 11 min on 16 vCPUs (AMD EPYC).", "pydefect, finite-size charge corrections, 9 runs: 2 to 3 s each on 4 vCPUs (AMD EPYC), summing to 26 s.", "Its runs, timed or not, include those on the perfect crystal, and any on an element, but not those behind its hull of competing phases."]}}